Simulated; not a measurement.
{"film": "amorphous In–Ga–Zn oxide (In:Ga:Zn = 1:1:2)", "defect": "one added H", "method": "Plane-wave PAW DFT in VASP 6.6.1, with the potentials In_d, Ga_d_GW, Zn, O and H, at 450 eV, in a periodic amorphous cell of about 72 metal atoms, made self-consistent at the one k-point (¼, ¼, ¼). Each run begins with a rough one in PBEsol, which in a charged cell gives a BRMIX warning, as it starts from neutral atoms. Every run is a single point at a structure that r²SCAN relaxed in our DFT code, in a cell that a learned potential had quenched. A defect's structure is a minimum from a search about one site. It needn't be the lowest there, nor its charge the stable one. The cell has one defect for about 100 O, and a uniform background cancels any charge. Its O are matched to the perfect film's by the least movement, which also names any vacant site, and a distance from the defect is from the nearest of that site and its H. r²SCAN and LAK are meta-GGAs, and HSE06 is a screened hybrid. A quadrupole coupling, as NMR sees it, is C_Q = eQV_zz/h, where V_zz is the largest principal value in size of the electric field gradient at the nucleus, with the atoms at rest and no spin. η is that tensor's asymmetry, from 0 to 1, and near 1 the sign of C_Q means little. Q is 2.85783 for ²H, −25.58 for ¹⁷O, 772 for ¹¹⁵In, 107 for ⁷¹Ga and 122 for ⁶⁷Zn, in mb (Pyykkö, Mol. Phys. 116, 1328, 2018), the last good to 8%. The cores are frozen, so their polarisation is left out. The atoms described are any H, any hydroxyl's O, the nearest metal to any H on metal and, where electrons are trapped, the nearby metal or pair of metals whose spheres gain most s electrons in r²SCAN. Beside an H, those must also match the metals that hold the electrons in our DFT code. If that leaves no O or no metal, the most changed one is added, which is that within 4 Å whose 1s level the defect moves most, up or down. In, Ga and Zn count as bonded to O within 2.65, 2.35 and 2.5 Å, and to H within 2.45, 2.2 and 2.25, and H to O within 1.3.", "film's_making": "The film is modelled by 8 cubic, periodic and stoichiometric cells of 162 atoms, with no surface and no hydrogen of their own. A learned potential cooled each from a melt, at 30 K/ps from 1,900 to 700 K, at no pressure. Most compositions were cooled more slowly, but those like this one then tend to crystallise. r²SCAN relaxed the cells to zero pressure, though a cube keeps a shear stress of about 1 GPa, and aged them: it put a vacancy (neutral, and +2) or a proton at each O, or a hydride beside each metal atom, relaxed, undid that and relaxed again, and kept any form that was over 0.04 eV lower with no O–O or metal–metal bond. A wider search can still find lower ones. A sputtered or ALD film isn't made so, and its structure may differ.", "known_errors": "Against PySCF's r²SCAN with all electrons in 11 small molecules, the gradients at In, Ga and Zn were on average 10 to 12% too small with the usual potentials, and 2 to 4% with semicore ones, which free the next s and p shells. With either they were about 4% too small at O, and 3% too large at H. In four cells of amorphous InGaZnO₄, semicore potentials raised In's by 10%, Ga's by 9% and Zn's by 4%. No value here is corrected for that. In five defects' cells with the usual potentials, a cutoff of 600 eV or four k-points moved an element's in r²SCAN by under 1% on average. No larger cell was tried, and no second code has repeated a film.", "lab_check": "Against seven measured couplings of Zn, Ga and O in crystalline oxides and hydroxides, r²SCAN's median miss was 20%, which misses our bar of 15%, LAK's 20% and HSE06's 18%. r²SCAN's were 20 to 26% too small at three Ga, 43% at the one Zn, and up to 17% too large at three O. With semicore potentials, which we tried afterwards, its median miss was 18%. We found none at In or H, or in a film.", "series": "Quadrupole couplings: added H atoms in amorphous In–Ga–Zn oxide (In:Ga:Zn = 1:1:2)", "cell": {"name": "cell 7, site 108", "atoms_with_no_defect": "In18 Ga18 Zn36 O90", "side_Å": 12.91, "film's_density_g/cm³": 5.67}, "charge": "−1", "hydrogen_is": "a hydroxyl", "atoms_within_4_Å_of_the_defect_or_described_below,_by_their_numbers_in_this_cell,_xyz_in_Å": "H 162: 0.00 0.00 0.00; O 101: 0.78 -0.32 0.52; O 108: -1.67 0.40 -0.51; Zn 51: 0.43 0.31 2.49; Zn 48: 0.31 -2.28 1.19; Ga 35: -1.78 -0.76 -1.95; O 84: -0.09 -1.42 -2.46; In 7: 2.93 0.02 0.29; Zn 52: -1.68 2.33 -0.98; In 5: 1.63 2.18 -1.69; Zn 58: -2.94 1.07 0.95; O 144: 2.69 0.33 -1.97; Ga 21: -1.82 -1.69 2.26; O 118: 0.31 2.29 2.49; O 147: 2.62 2.15 0.26; O 86: -0.06 3.28 -1.19; O 100: 2.58 0.45 2.45; O 146: -0.26 -3.61 -0.27; O 87: 2.33 -2.28 1.69; O 161: -2.80 -0.07 2.52; O 85: -2.26 2.97 0.85; Ga 26: 0.11 -3.25 -2.05; In 11: 1.32 -0.37 -3.67; O 154: -2.79 -2.25 -1.63; O 122: 0.71 1.66 -3.52", "about_this_form": ["The perfect film here is a lower form of the cell, to which the search for this defect led.", "Its H is bonded as at charge +1, and metals nearby trap the two further electrons. Except in Ga-rich films with no In, such forms nearly always lie over their site's form at +1 in HSE06, even with the Fermi level at the conduction edge.", "The film doesn't go back once this defect is undone, so its changes include a lasting rearrangement."], "nuclei": [{"nucleus": "²H of atom 162", "is": "a hydroxyl's H", "neighbours_(and_how_many_O_each_metal_has)": "nearest O at 0.989 and 1.80 Å; its O has Zn at 2.10 Å (4 O), Zn at 2.13 Å (4 O), In at 2.19 Å (5 O)", "C_Q_MHz": {"r²SCAN": 0.225, "LAK": 0.225, "HSE06": 0.226}, "η": {"r²SCAN": 0.02, "LAK": 0.02, "HSE06": 0.02}}, {"nucleus": "¹⁷O of atom 101", "is": "a hydroxyl's O", "neighbours_(and_how_many_O_each_metal_has)": "Zn at 2.10 Å (4 O), Zn at 2.13 Å (4 O), In at 2.19 Å (5 O); H at 0.989 Å", "from_the_defect_Å": 0.99, "in_the_perfect_film": "Ga at 1.80 Å (4 O), Zn at 1.88 Å (4 O), Zn at 1.88 Å (4 O)", "moved_from_there_Å": 2.0, "in_the_perfect_film_in_r²SCAN": {"C_Q_MHz": 5.32, "η": 0.23}, "C_Q_MHz": {"r²SCAN": -4.98, "LAK": -5.19, "HSE06": -5.15}, "η": {"r²SCAN": 0.47, "LAK": 0.41, "HSE06": 0.46}}, {"nucleus": "⁷¹Ga of atom 21", "is": "a metal with a share of the trapped electrons", "neighbours": "O at 1.89, 1.91 and 1.92 Å; nearest metal Zn at 2.45 Å", "from_the_defect_Å": 3.36, "in_the_perfect_film": "O at 1.80, 1.83, 1.86 and 1.87 Å; nearest metal Ga at 2.96 Å", "moved_from_there_Å": 0.22, "s_electrons_gained_in_r²SCAN": 0.11, "in_the_perfect_film_in_r²SCAN": {"C_Q_MHz": -13.1, "η": 0.77}, "C_Q_MHz": {"r²SCAN": -20.6, "LAK": -21.8, "HSE06": -22.2}, "η": {"r²SCAN": 0.35, "LAK": 0.33, "HSE06": 0.34}}], "other_atoms_within_4_Å": {"columns": "the atom (and its neighbours), its distance from the defect in Å, C_Q in MHz in the perfect film in r²SCAN, the same here in r²SCAN, LAK and HSE06, and η here in r²SCAN", "rows": ["O 108 (GaZn2) 1.80 -4.85 -3.91 -3.72 -4.06 0.63", "Zn 51 (4 O) 2.55 -28.2 18.5 19.0 19.2 0.74", "Zn 48 (4 O) 2.59 30.7 10.9 11.6 11.9 0.40", "Ga 35 (4 O) 2.74 -10.7 -7.8 -7.9 -8.2 0.74", "O 84 (InGa2) 2.84 6.12 5.64 5.25 5.90 0.04", "In 7 (5 O, was 6 O) 2.95 226 -239 -237 -253 0.71", "Zn 52 (4 O) 3.04 -15.4 -18.7 -18.9 -19.4 0.65", "In 5 (5 O) 3.20 199 203 199 214 0.26", "Zn 58 (4 O) 3.27 20.0 22.2 22.7 22.6 0.35", "O 144 (In3Zn, was In3) 3.35 4.79 1.98 1.88 2.11 0.69", "O 118 (InGaZn2) 3.40 2.02 1.93 1.79 2.05 0.06", "O 147 (In4) 3.40 -3.12 -2.47 -2.35 -2.57 0.23", "O 86 (InGaZn) 3.49 5.38 4.79 4.39 5.00 0.54", "O 100 (In3Zn) 3.58 2.26 -2.84 -2.53 -3.08 0.46", "O 146 (InGaZn2, was GaZn2) 3.62 2.80 -2.20 -2.05 -2.37 0.83", "O 87 (InGaZn) 3.67 4.06 3.03 2.80 3.24 0.62", "O 161 (Ga2Zn) 3.77 4.14 4.69 4.38 4.76 0.42", "O 85 (InZn3) 3.83 2.19 2.34 2.08 2.52 0.49", "Ga 26 (4 O) 3.84 7.8 10.9 10.9 11.4 0.09", "In 11 (5 O) 3.92 217 -291 -289 -310 0.95", "O 154 (InGaZn2) 3.94 3.24 3.14 2.96 3.29 0.57", "O 122 (In2Ga) 3.96 4.16 4.08 3.74 4.28 0.68"]}, "run_times": ["r²SCAN ground state, with core levels and field gradients, in VASP, 2 runs (162 to 163 atoms): 584 to 815 s each on 16 vCPUs (AMD EPYC, Intel Xeon).", "LAK ground state, with core levels and field gradients, in VASP (163 atoms): 658 s on 16 vCPUs (AMD EPYC).", "HSE06 ground state, with core levels and field gradients, in VASP (163 atoms): 3,608 s on 16 vCPUs (Intel Xeon)."]}